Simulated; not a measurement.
{"formula": "Rb5Np2F12", "space_group": "P-1", "property": "magnetic ground state among collinear orders", "method": {"name": "r²SCAN+U (U = 1 eV on Np)", "program": "dft", "known_error": "Our tests don't give its error for the magnetic order of a compound of Np or Pu, and it can choose the wrong order, or give one to a crystal that really has none."}, "notes": ["The moments are spins alone, and a site's is that within a sphere whose radius is about 0.4 of its atom's shortest bond.", "The values with spin–orbit coupling rest on a further run, with no atom moved and the spins started along c. All the others leave it out. A small change in an actinide's spin doesn't show that the coupling matters little.", "The polarisation is averaged over about 0.1 eV.", "The moments on neptunium are the spins alone, without the orbital moment, which opposes the spin and is usually as large or larger. The real moments on neptunium, and their order, may be quite different, or they may vanish."], "caution": "Some of these results are doubtful; see the notes after them.", "structure": {"cell": {"a": 6.919, "b": 7.725, "c": 8.239, "alpha": 63.21, "beta": 86.56, "gamma": 77.14}, "sites": [["Rb", "1a", 0, 0, 0], ["Rb", "2i", 0.02, 0.7118, 0.5848], ["Rb", "2i", 0.4955, 0.5085, 0.2375], ["Np", "2i", 0.492, 0.0019, 0.2504], ["F", "2i", 0.2624, 0.8136, 0.2911], ["F", "2i", 0.2715, 0.2864, 0.1903], ["F", "2i", 0.3084, 0.3105, 0.574], ["F", "2i", 0.3099, 0.7816, 0.8995], ["F", "2i", 0.3325, 0.9416, 0.538], ["F", "2i", 0.3486, 0.1392, 0.9436]], "relaxed_in": "r²SCAN+U (U = 1 eV on Np)", "starting_structure": "a calculated one from the Alexandria database"}, "values": {"magnetic_order": "ferromagnetic", "kind_of_order_is_decided_in_this_method": false, "net_moment_μB_per_formula_unit": 7.0, "magnetisation_T": 0.21, "site_moments_μB": {"Np": 3.01}, "spin_polarisation_at_fermi_level_percent": 100, "whole_band_gap_of_the_insulating_spin_eV": 6.74, "with_spin_orbit": {"sizes_of_spin_moments_μB": {"Np": 2.88}, "net_spin_moment_μB_per_formula_unit": 6.74}, "without_it_on_the_same_k_points": {"sizes_of_spin_moments_μB": {"Np": 3.01}, "net_spin_moment_μB_per_formula_unit": 7.0}, "list_of_orders": [{"order": "spins opposed in none of the Np–Np pairs at 4.11 Å, none at 4.13 Å and half at 6.92 Å", "energy_meV_per_magnetic_atom": -0.4}, {"order": "spins opposed in none of the Np–Np pairs at 4.11 Å, none at 4.13 Å and all at 6.92 Å", "energy_meV_per_magnetic_atom": -0.3}, {"order": "parallel spins", "energy_meV_per_magnetic_atom": 0}, {"order": "spins opposed in all of the Np–Np pairs at 4.11 Å, none at 4.13 Å and 1/4 at 6.92 Å", "energy_meV_per_magnetic_atom": 2.1}]}, "ground_state": {"method": "r²SCAN+U", "program": "dft", "energy_above_hull_meV_per_atom": 49}, "notes_on_the_results": {"notes": ["By their coarse meshes of k-points, the list's energies can be several meV off.", "The crystal's relaxation moved far from the starting structure.", "The crystal's relaxation began in space group C2/m with 19 atoms in the primitive cell, and didn't keep that symmetry.", "The magnetic order is undecided, since the lowest states are too close to rank with confidence. One of them has opposed spins and no net moment, and the values are for another.", "This is the lowest state found from 22 collinear starts. The list's distances and energies, per Np, are from rougher runs with fewer k-points, on the structure relaxed from parallel spins. With the full k-points, and relaxed only where that promised a gain, the best other state lies within 0.1 meV per Np of it. The list leaves out further states, from +2.1 up.", "The electrons with a U may settle in several states, and this is the lowest that a search found in this cell. The orbitals with a U have less symmetry than the starting structure, and the atoms were free to follow. An order of f orbitals can distort a crystal far more here than it really does.", "It is a half-metal, with its gap in the minority spin.", "The crystal comes out as a metal with its U, which suits insulators: a U favours moments, and an order of charges or orbitals that would open a gap can be missed."]}}